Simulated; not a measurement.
{"title": "Selective deposition: binding and first reactions of AcOH [acetic acid] on bare Pt(111)", "notation": "A star marks what is bound to the surface. OAc is acetato.", "series": [{"series": "Selective deposition: AcOH [acetic acid] on each surface", "what_changes": "the surface"}, {"series": "Selective deposition: each inhibitor on bare Pt(111)", "what_changes": "the inhibitor"}], "method": {"slab": "The slab was cut from the bulk crystal, with 4 atomic layers. The lowest 2 are held at the bulk's places. For this record DFT relaxed all but the 32 held atoms of the slab's 64 (Pt₆₄), in a periodic cell of 11.10 by 11.10 Å at 120° (1.07 nm²) that is 25 Å high.", "dft": "Plane-wave PAW DFT, with a cutoff of 570 eV (around which the plane waves fade out), a 3×3 mesh of k-points centred on Γ, Gaussian smearing of 0.2 eV and a dipole correction. Each gas is one molecule in a box, at the same cutoff. Structures were converged on r²SCAN+rVV10's own forces, to 0.03 eV/Å unless a doubt says otherwise, by our optimiser, in which a learned potential only chooses the next point. Each energy is then a single point with a search for lower electronic states, magnetic ones included. The values in optB88-vdW, rev-vdW-DF2 and RPBE are such single points on r²SCAN+rVV10's structures, and not those methods' own minima or saddles. RPBE has no dispersion term, so can put a state that dispersion binds, as it does a large adsorbed molecule, far too high.", "search_for_poses": "Poses of the whole molecule were proposed by the learned potential PET-MAD-S 1.6.0 and another learned potential, from 240 starts and by brief heating. DFT relaxed 6 of the lowest. The bound state is the lowest that stayed whole, of those and of the reactions' own starts, and a lower one may exist.", "search_for_reactions": "The sorts of reaction were chosen by rule, from the molecule's groups and the face's sites. Each was searched with the potential PET-MAD (PET-MAD-S 1.6, learned from r²SCAN without spin), with D3(BJ) added, from many docked starts at a few sites of each kind and from the lowest poses, by climbing from half-made bonds and by driving them. DFT followed the likeliest paths of the likeliest sorts, going by their tops and by how firmly their products are held. A product is its own path's, and a lower one may lie at another site. A saddle has a negative curvature in DFT, and was followed down on both sides. No barrier was searched for between the gas, the bound state and a path's own start. A lower path, or another reaction altogether, may exist.", "warnings": "The optimiser's points go through the program's interface for dynamics, which can warn of a trajectory's energy whenever the search jumps to an unrelated structure. A real change of electronic state at a given structure shows against its single point, and is then listed as a doubt.", "states": "All of these are r²SCAN+rVV10's, unless a key names another method. An atom's number is its place in the cell, and a bonded neighbour is any atom within about 1.3 times the sum of the covalent radii, which at a saddle can be a mere contact. Energies count from the surface before the step, with any arriving gas far away. An imaginary wavenumber is from DFT's curvature along a direction that the optimiser's model gave, so its size is a lower limit. Where a molecule has no bound empty level, its LUMO is a state of its box. A d band's centre is taken from 10 eV below the Fermi level to 5 eV above. The dipole is the whole cell's, and is positive where its positive end is on top. Lists of vibrations hold the other atoms still, and so can give a smaller imaginary one. Positions are those of the molecule and the atoms that hold it, with the vacuum along +z."}, "known_errors": ["This method's transition states missed our check against measurements: r²SCAN+rVV10 put 18 of 19, mostly of small molecules on silicon and metals, lower against the gas than experiments do, and was off by 0.38 eV on average (76% of their mean size, or 3.7 decades in a rate at 250 °C), and rev-vdW-DF2 by 0.30 eV (59%). A second check judged r²SCAN+rVV10's mean errors by pass marks that we fixed beforehand. Its measurements are mostly of small molecules, and its desorptions mostly of weakly bound ones, near 200 K. The 55 free-energy barriers to desorption from metals were 22% off, mostly too high, which passes, but is no better than guessing one value for all (rev-vdW-DF2 was 30% off, mostly too low, and misses). Without Au and Ag r²SCAN+rVV10's error is 32%, which would miss. The 31 on bare oxides and graphite were 18% off, which passes (rev-vdW-DF2 was 29% off, and misses). The 20 prefactors of desorption were 1.5 decades off, mostly too high, which only just passes, but is no better than guessing one value for all. The 16 free-energy barriers to a first reaction on metals were 26% off, mostly too low, which misses (rev-vdW-DF2 was 26% off, mostly too low, and misses). The 14 free-energy barriers to a layer's decomposition on metals were 51% off, mostly too high, which misses, and is no better than guessing one value for all (rev-vdW-DF2 was 50% off, and misses). The worst was four times too high, in a perfect layer that left its fragments no free site, and 3 more layers gave no value. The 10 chances that a precursor reacts at a collision were 4.2 decades off, too high in 8, which misses, and is no better than guessing one value for all (rev-vdW-DF2 was 4.0 decades off, too high in 8, and misses). About half of those references are our estimates from the dose that saturates a face, whereas the calculation is for its best site. The 12 chances that H₂ or CH₄ reacts at a collision with a metal were 1.6 decades off, too high in 12, which passes (rev-vdW-DF2 was 1.0 decades off, too high in 10, and passes). The 43 full layers' densities were 27% off, which misses. On metals the outcome was right for 42 of 43 molecules that react on heating, and 18 of 27 that leave whole, which misses. Another 5 of its slowest cases hadn't ended. No rate was checked for a precursor of Mo, Ru or Hf, on a native oxide, or for any precursor on a layer.", "In r²SCAN+rVV10, 39 bound states moved by 0.02 eV on average (1% of the binding), and by 0.2 eV at most. The tops of 34 fastest reactions moved by 0.11 eV (11% of the barrier): four were lower by 0.1 to 0.5 eV, and three were higher, the worst by 0.8 and 1.2 eV. Once a slower reaction's top fell by 0.5 eV, which made it the fastest. Both searches share their potentials and their rules for sites, so they can miss the same path.", "Outside the rates, energies are electronic ones, extrapolated to no smearing, with no zero-point, thermal or entropy terms and no spin–orbit coupling. They hold for this slab and coverage, and the slab's size wasn't varied for this case.", "The face is one ideal slab, without steps, defects or impurities other than any that its description names, and it carries one such molecule in each cell.", "These are calculated steps on ideal slabs, and no forecast of whether or where a film grows, even where the methods agree. A rule that we built on such steps called 22 of 50 published cases of selective deposition rightly (44%), where always saying “no selectivity” gets 25."], "doubts": ["Some of these results are doubtful; see the notes after them."], "binding": {"value": {"quantity": "adsorption energy, which is negative where it binds. With its sign turned it's the barrier to desorption, if none lies in the way of adsorption", "eV": {"r²SCAN+rVV10": -0.87, "optB88-vdW": -0.69, "rev-vdW-DF2": -0.65, "RPBE": 0.07}, "agreement": "The slab's 3 methods with dispersion agree on the sign, and span 0.22 eV, or 25% of r²SCAN+rVV10's value. RPBE, without dispersion, has the opposite sign to r²SCAN+rVV10."}, "relaxed_poses_above_the_lowest_in_r²SCAN+rVV10_eV": "0.00, 0.00, 0.00, 0.00, 0.01, 0.19. These are the relaxations' own energies, before any search for a lower magnetic state.", "held_by": "1 bond between its O and the face's Pt", "shortest_distances_Å": {"its O to the face's Pt": 2.16}, "its_most_stretched_bond": "O–H, by 3%", "states": {"the surface alone": {"bonded_neighbours_Å": {"Pt49": "9 Pt at 2.78 to 2.79", "Pt61": "9 Pt at 2.78 to 2.79"}, "bader_charges_e": {"Pt49": -0.05, "Pt61": -0.05}, "work_function_eV": 5.82, "d_band_centres_from_the_fermi_level_eV": {"Pt49": -2.43, "Pt61": -2.42}, "dipole_e_Å": 0.0}, "the free molecule": {"bonded_neighbours_Å": {"O67": "C66 1.20", "H72": "O68 0.97"}, "bader_charges_e": {"O67": -1.23, "H72": 0.59}, "homo_lumo_gap_eV": {"r²SCAN+rVV10": 6.05}}, "the bound molecule": {"bonded_neighbours_Å": {"Pt49": "9 Pt at 2.74 to 2.82", "Pt61": "O67 2.16, 9 Pt at 2.80 to 2.84", "O67": "C66 1.24, Pt61 2.16", "H72": "O68 1.00"}, "bader_charges_e": {"Pt49": -0.12, "Pt61": 0.15, "O67": -1.16, "H72": 0.58, "sum over the atoms from the gas": 0.08}, "work_function_eV": 4.7, "dipole_e_Å": 0.66}}, "vibrations": {"method": "r²SCAN+rVV10, harmonic, with imaginary wavenumbers written as negative", "moving_atoms": "C2H4O2", "zero_point_energy_less_the_reactants_eV": -0.01, "wavenumbers_per_cm": [3177, 3121, 3053, 3045, 1635, 1466, 1454, 1428, 1368, 1224, 1053, 1030, 910, 646, 633, 548, 474, 178, 142, 142, 55, 37, 14, -42]}, "positions_Å": "Pt49 0.04 6.41 12.79; Pt61 -2.76 6.42 12.87; C65 -2.65 6.50 17.34; C66 -2.28 6.70 15.91; O67 -3.01 6.28 15.01; O68 -1.15 7.33 15.73; H69 -1.87 5.92 17.83; H70 -3.61 6.00 17.41; H71 -2.69 7.47 17.84; H72 -0.95 7.43 14.76"}, "reactions": [{"sort": "scission of its O–H bond", "equation": "AcOH → OAc* + H*, by O–H scission", "reacting_bonds": {"where_the_path's_search_began": "with the molecule's H brought to a Pt atom bonded to nine Pt, and its O to a Pt atom bonded to nine Pt", "bonds_to_break": ["O68–H72"], "pairs_that_the_search_drew_together": ["H72–Pt60", "O67–Pt57"]}, "outcome": "One saddle was found on the path.", "doubts": ["Some of these results are doubtful; see the notes after them."], "values": [{"quantity": "barrier, from the bound molecule to the highest saddle", "eV": {"r²SCAN+rVV10": 0.6, "optB88-vdW": 0.59, "rev-vdW-DF2": 0.6, "RPBE": 0.71}, "agreement": "The slab's 3 methods with dispersion span 0.01 eV, or 2% of r²SCAN+rVV10's value."}, {"quantity": "energy of the highest saddle, from the reactants apart", "eV": {"r²SCAN+rVV10": -0.28, "optB88-vdW": -0.1, "rev-vdW-DF2": -0.05, "RPBE": 0.78}, "agreement": "The slab's 3 methods with dispersion agree on the sign, and span 0.23 eV, or 82% of r²SCAN+rVV10's value. RPBE, without dispersion, has the opposite sign to r²SCAN+rVV10."}, {"quantity": "reaction energy with all the products on the surface, from the reactants apart", "eV": {"r²SCAN+rVV10": -0.97, "optB88-vdW": -0.66, "rev-vdW-DF2": -0.61, "RPBE": 0.32}, "agreement": "The slab's 3 methods with dispersion agree on the sign, and span 0.36 eV, or 37% of r²SCAN+rVV10's value. RPBE, without dispersion, has the opposite sign to r²SCAN+rVV10."}], "states": [{"state": "the path's start", "is": "a minimum", "energy_eV": -0.87, "lengths_Å": {"O68–H72": 1.0, "H72–Pt60": 2.26, "O67–Pt57": 2.16}, "bonded_neighbours_Å": {"Pt57": "O67 2.16, 9 Pt at 2.79 to 2.84", "Pt60": "9 Pt at 2.75 to 2.81", "O67": "C66 1.24, Pt57 2.16", "O68": "H72 1.00, C66 1.30", "H72": "O68 1.00"}, "bader_charges_e": {"Pt57": 0.15, "Pt60": -0.14, "O67": -1.16, "O68": -1.18, "H72": 0.57, "sum over the atoms from the gas": 0.08}, "work_function_eV": 4.72, "dipole_e_Å": 0.65}, {"state": "the saddle", "is": "a saddle", "energy_eV": -0.28, "lengths_Å": {"O68–H72": 1.56, "H72–Pt60": 1.61, "O67–Pt57": 2.06}, "imaginary_wavenumber_per_cm": 387, "bonded_neighbours_Å": {"Pt57": "O67 2.06, 9 Pt at 2.79 to 2.84", "Pt60": "H72 1.61, 9 Pt at 2.75 to 2.84", "O67": "C66 1.28, Pt57 2.06", "O68": "C66 1.25", "H72": "Pt60 1.61"}, "bader_charges_e": {"Pt57": 0.23, "Pt60": -0.12, "O67": -1.11, "O68": -1.17, "H72": 0.23, "sum over the atoms from the gas": -0.22}, "work_function_eV": 5.2, "dipole_e_Å": 0.36}, {"state": "the path's end", "is": "a minimum", "energy_eV": -0.97, "lengths_Å": {"O68–H72": 2.96, "H72–Pt60": 1.54, "O67–Pt57": 2.08}, "bonded_neighbours_Å": {"Pt57": "O67 2.08, 9 Pt at 2.78 to 2.85", "Pt60": "H72 1.54, 9 Pt at 2.74 to 2.85", "O67": "C66 1.27, Pt57 2.08", "O68": "C66 1.27, Pt61 2.08", "H72": "Pt60 1.54"}, "bader_charges_e": {"Pt57": 0.21, "Pt60": -0.02, "O67": -1.12, "O68": -1.13, "H72": 0.01, "sum over the atoms from the gas": -0.41}, "work_function_eV": 5.03, "dipole_e_Å": 0.46, "other_bonds_since_the_reactants": "Pt61–O68 formed"}], "vibrations_at_its_top": {"method": "r²SCAN+rVV10, harmonic, with imaginary wavenumbers written as negative", "moving_atoms": "C2H4O2", "zero_point_energy_less_the_reactants_eV": -0.15, "wavenumbers_per_cm": [3163, 3120, 3045, 1706, 1468, 1462, 1381, 1366, 1350, 1048, 1028, 951, 713, 662, 601, 508, 253, 222, 162, 148, 64, 43, -8, -385]}, "positions_Å": {"the saddle": "Pt57 5.57 6.45 12.88; Pt60 6.99 4.03 12.87; C65 6.36 6.79 17.12; C66 6.53 6.37 15.68; O67 5.53 6.62 14.93; O68 7.61 5.82 15.35; H69 6.58 5.95 17.77; H70 5.35 7.17 17.30; H71 7.09 7.57 17.33; H72 7.30 4.71 14.29", "the path's end": "Pt57 5.53 6.43 12.86; Pt60 6.94 3.95 12.89; Pt61 8.35 6.43 12.86; C65 6.95 6.52 16.98; C66 6.94 6.50 15.47; O67 5.80 6.49 14.92; O68 8.07 6.49 14.92; H69 7.24 5.53 17.33; H70 5.96 6.76 17.36; H71 7.69 7.23 17.33; H72 6.94 3.80 14.42"}, "notes_on_the_results": {"doubts": ["The program warned of the electronic state or energy of the surface before the step (unconfirmed nonmagnetic state).", "The program warned of the electronic state or energy of the path's start (unconfirmed nonmagnetic state).", "The program warned of the electronic state or energy of the saddle (unconfirmed nonmagnetic state).", "The program warned of the electronic state or energy of the path's end (unconfirmed nonmagnetic state)."]}}, {"sort": "scission of one of its C–H bonds", "equation": "AcOH → C₂H₃O₂* + H*, by C–H scission", "reacting_bonds": {"where_the_path's_search_began": "at a C bonded to one C and three H, with the molecule's H brought to a Pt atom bonded to nine Pt, and its C to a Pt atom bonded to nine Pt", "bonds_to_break": ["C65–H69"], "pairs_that_the_search_drew_together": ["H69–Pt54", "C65–Pt49"]}, "outcome": "One saddle was found on the path. The product has a lower form, which a learned potential found and DFT relaxed, and the way to it wasn't calculated. The reaction energy is that form's.", "doubts": ["Some of these results are doubtful; see the notes after them."], "values": [{"quantity": "barrier, from the bound molecule to the highest saddle", "eV": {"r²SCAN+rVV10": 1.03, "optB88-vdW": 1.15, "rev-vdW-DF2": 1.07, "RPBE": 1.37}, "agreement": "The slab's 3 methods with dispersion span 0.12 eV, or 12% of r²SCAN+rVV10's value."}, {"quantity": "energy of the highest saddle, from the reactants apart", "eV": {"r²SCAN+rVV10": 0.16, "optB88-vdW": 0.46, "rev-vdW-DF2": 0.42, "RPBE": 1.44}, "agreement": "The slab's 3 methods with dispersion agree on the sign, and span 0.30 eV, or 188% of r²SCAN+rVV10's value. RPBE, without dispersion, has the same sign as r²SCAN+rVV10."}, {"quantity": "reaction energy with all the products on the surface, from the reactants apart", "eV": {"r²SCAN+rVV10": -0.94, "optB88-vdW": -0.54, "rev-vdW-DF2": -0.57, "RPBE": 0.48}, "agreement": "The slab's 3 methods with dispersion agree on the sign, and span 0.40 eV, or 43% of r²SCAN+rVV10's value. RPBE, without dispersion, has the opposite sign to r²SCAN+rVV10."}], "states": [{"state": "the saddle", "is": "a saddle", "energy_eV": 0.16, "lengths_Å": {"C65–H69": 1.46, "H69–Pt54": 2.25, "C65–Pt49": 2.27}, "imaginary_wavenumber_per_cm": 971, "bonded_neighbours_Å": {"Pt49": "H69 1.66, C65 2.27, 9 Pt at 2.79 to 2.88", "Pt54": "9 Pt at 2.73 to 2.82", "C65": "H71 1.09, H70 1.09, C66 1.47, Pt49 2.27", "H69": "Pt49 1.66"}, "bader_charges_e": {"Pt49": 0.02, "Pt54": -0.09, "C65": -0.12, "H69": 0.11, "sum over the atoms from the gas": 0.07}, "work_function_eV": 4.79, "dipole_e_Å": 0.61, "other_bonds_since_the_reactants": "Pt61–O67 formed"}, {"state": "the settled product", "bonded_neighbours_Å": {"Pt49": "C65 2.06, 9 Pt at 2.75 to 2.88", "Pt54": "9 Pt at 2.75 to 2.80", "C65": "H70 1.09, H71 1.10, C66 1.47, Pt49 2.06", "H69": "Pt56 1.84, Pt57 1.85, Pt53 1.86"}, "bader_charges_e": {"Pt49": 0.08, "Pt54": -0.07, "C65": -0.04, "H69": -0.06}, "work_function_eV": 4.94, "dipole_e_Å": 0.51}], "notes_on_the_results": {"doubts": ["The program warned of the electronic state or energy of the surface before the step (unconfirmed nonmagnetic state).", "The program warned of the electronic state or energy of the path's start (unconfirmed nonmagnetic state).", "The program warned of the electronic state or energy of the saddle (unconfirmed nonmagnetic state).", "The program warned of the electronic state or energy of the path's end (unconfirmed nonmagnetic state).", "The program warned of the electronic state or energy of the settled product (unconfirmed nonmagnetic state)."]}}], "rates": {"about": "Rates are by transition-state theory, from each named method's energies on r²SCAN+rVV10's structures, with a value for each temperature. The spread is the range of the methods' logarithms. rev-vdW-DF2 and optB88-vdW are close kin, so their agreement shows little. Gases are ideal, with their translation, rigid rotation, symmetry number and spin. Calculated vibrations are r²SCAN+rVV10's harmonic ones, of the whole molecule and of the surface's light atoms that it engages. A small imaginary one counts as real, and any under 50 cm⁻¹ is raised to that. Estimated vibrations come from a rule of ours, which turns a gas's rigid motions into soft vibrations and is fitted to calculated ones, so their prefactors are only typical ones. On 919 calculated states, most of them outside that fit, it misses the free energy's thermal part by 12% on average (about 13-fold in a rate at 280 °C), and by far more with bulky ligands, so it's shifted to match a like calculated state where there is one. Every site is taken to cover 0.2 nm², to match the calculated one, to ignore its neighbours and to trap each molecule that strikes it while it's empty. Desorption follows from that by detailed balance. “At once” marks a constant over kT/h, about 10¹³ s⁻¹, where this theory fails and no spread is given. A reaction's rate is how fast an unreacted site is converted for good, if that were its only reaction. A product can fall back until its by-product leaves, or until a further step uses it up, which is assumed to take a second. Only the time that a site spends unreacted is counted, so a rate can exceed that step's. An H atom that splits off an arriving molecule on a metal is assumed not to return. The rate includes the wait for a molecule, so it can't exceed the collisions, and methods that all reach that limit may still differ on the barrier. Tunnelling, other conformers and a weakly bound molecule's free gliding are left out, so the spread isn't the whole error. These are single steps on an ideal face, and not rates of growth.", "celsius": [150, 250, 350, 450], "gas_pressure_Pa": 10, "log10_collisions_with_a_site_per_second": [4.5, 4.5, 4.4, 4.4], "the_whole_molecule": {"vibrations": "calculated", "entropy_of_adsorption_J_per_mol_K_at_250_C_and_1_bar": -157, "desorption": {"log10_prefactor_per_second_at_250_C": 16.5, "arrhenius_activation_energy_eV_at_250_C": {"r²SCAN+rVV10": 0.8, "rev-vdW-DF2": 0.58, "optB88-vdW": 0.62}, "log10_rate_constant_per_second": {"r²SCAN+rVV10": [6.9, 8.8, 10.0, 10.9], "rev-vdW-DF2": [9.5, 10.9, 11.8, 12.4], "optB88-vdW": [9.1, 10.5, 11.5, 12.1], "spread": [2.6, 2.1, 1.8, 1.5]}}, "log10_share_of_sites_taken_if_it_did_not_react": {"r²SCAN+rVV10": [-2.4, -4.3, -5.6, -6.5], "rev-vdW-DF2": [-5.0, -6.4, -7.3, -8.0], "optB88-vdW": [-4.6, -6.1, -7.0, -7.7], "spread": [2.6, 2.1, 1.7, 1.5]}}, "reactions": [{"equation": "AcOH → OAc* + H*, by O–H scission", "note": "By r²SCAN+rVV10 at 150 °C its H could return within a second, so its rate holds only if that H is carried off.", "vibrations": "calculated", "over_its_transition_state_from_the_bound_molecule": {"log10_prefactor_per_second_at_250_C": 12.4, "arrhenius_activation_energy_eV_at_250_C": {"r²SCAN+rVV10": 0.47, "rev-vdW-DF2": 0.48, "optB88-vdW": 0.47}, "log10_rate_constant_per_second": {"r²SCAN+rVV10": [6.8, 7.9, 8.6, 9.2], "rev-vdW-DF2": [6.8, 7.8, 8.6, 9.1], "optB88-vdW": [6.9, 7.9, 8.6, 9.2], "spread": [0.1, 0.1, 0.0, 0.1]}}, "log10_reverse_rate_constant_per_second": {"r²SCAN+rVV10": [5.5, 7.0, 8.0, 8.7], "rev-vdW-DF2": [7.1, 8.3, 9.1, 9.7], "optB88-vdW": [7.0, 8.2, 9.0, 9.6], "spread": [1.6, 1.3, 1.1, 1.0]}, "log10_chance_that_a_colliding_molecule_reacts_before_it_leaves": {"r²SCAN+rVV10": [-0.4, -0.9, -1.4, -1.7], "rev-vdW-DF2": [-2.8, -3.0, -3.2, -3.3], "optB88-vdW": [-2.2, -2.6, -2.8, -3.0], "spread": [2.4, 2.1, 1.8, 1.6]}, "log10_rate_per_site_per_second_if_it_were_the_only_reaction": {"r²SCAN+rVV10": [4.2, 3.5, 3.0, 2.7], "rev-vdW-DF2": [1.7, 1.4, 1.2, 1.1], "optB88-vdW": [2.3, 1.9, 1.6, 1.5], "spread": [2.5, 2.1, 1.8, 1.6]}}, {"equation": "AcOH → C₂H₃O₂* + H*, by C–H scission", "note": "By r²SCAN+rVV10 at 150 °C its H could return within a second, so its rate holds only if that H is carried off.", "vibrations": "calculated and estimated", "over_its_transition_state_from_the_bound_molecule": {"log10_prefactor_per_second_at_250_C": 12.4, "log10_rate_constant_per_second": {"r²SCAN+rVV10": [1.7, 3.7, 5.1, 6.2], "rev-vdW-DF2": [1.2, 3.3, 4.8, 5.8], "optB88-vdW": [0.2, 2.5, 4.1, 5.3], "spread": [1.5, 1.2, 1.0, 0.9]}}, "log10_rate_per_site_per_second_if_it_were_the_only_reaction": {"r²SCAN+rVV10": [-0.7, -0.6, -0.4, -0.3], "rev-vdW-DF2": [-3.8, -3.1, -2.5, -2.1], "optB88-vdW": [-4.4, -3.5, -2.9, -2.4], "spread": [3.7, 2.9, 2.5, 2.1]}}]}, "notes_on_the_results": {"doubts": ["The program warned of the electronic state or energy of the surface alone (unconfirmed nonmagnetic state).", "The program warned of the electronic state or energy of the bound molecule (unconfirmed nonmagnetic state)."]}, "run_times": ["placing of the adsorbate's starts, by geometry alone: 3 s on 4 vCPUs (Intel Xeon).", "relaxations with a learned potential, and not DFT, 2 runs (72 atoms): 1 to 30 s each on one shared H100.", "anneals by molecular dynamics, and relaxations with a learned potential, and not DFT, 3 runs (72 atoms): 28 to 36 s each on one shared H100.", "search for poses with the learned potential PET-MAD-S 1.6.0 and D3 (72 atoms): 922 s on 16 vCPUs (Intel Xeon).", "r²SCAN+rVV10 relaxation, with the learned potential PET-MAD choosing the steps, 9 runs (64 to 72 atoms): 113 to 626 s each on 16 vCPUs (AMD EPYC, Intel Xeon).", "r²SCAN+rVV10 single point, with a search for lower electronic states, 10 runs (64 to 72 atoms): 1,273 to 5,007 s each on 16 vCPUs (AMD EPYC, Intel Xeon).", "r²SCAN+rVV10 relaxation of a molecule in the DFT code, with the learned potential PET-MAD choosing the steps (8 atoms): 26 s on 8 vCPUs (AMD EPYC).", "r²SCAN+rVV10 single point of a molecule in the DFT code, with a search for lower electronic states (8 atoms): 30 s on 8 vCPUs (AMD EPYC).", "search for the step's paths with the learned potential PET-MAD and D3(BJ), 2 runs (72 atoms): 827 to 1,886 s each on 32 vCPUs (AMD EPYC).", "r²SCAN+rVV10 search for saddles and their ends in the DFT code, with the learned potential PET-MAD choosing the steps, 2 runs (72 atoms): 3,037 to 6,214 s each on 32 vCPUs (Intel Xeon).", "rev-vdW-DF2 single point of a molecule in the DFT code, with a search for lower electronic states (8 atoms): 71 s on 8 vCPUs (Intel Xeon).", "optB88-vdW single point of a molecule in the DFT code, with a search for lower electronic states (8 atoms): 66 s on 8 vCPUs (Intel Xeon).", "RPBE single point of a molecule in the DFT code, with a search for lower electronic states (8 atoms): 38 s on 8 vCPUs (Intel Xeon).", "rev-vdW-DF2 single point, with a search for lower electronic states, 3 runs (64 to 72 atoms): 296 to 1,176 s each on 16 vCPUs (AMD EPYC, Intel Xeon).", "optB88-vdW single point, with a search for lower electronic states, 3 runs (64 to 72 atoms): 306 to 2,575 s each on 16 vCPUs (AMD EPYC, Intel Xeon).", "RPBE single point, with a search for lower electronic states, 3 runs (64 to 72 atoms): 272 to 738 s each on 16 vCPUs (AMD EPYC, Intel Xeon).", "rev-vdW-DF2 single points on 3 structures in the DFT code, with a search for lower electronic states, 2 runs (72 atoms): 1,201 to 3,169 s each on 16 vCPUs (AMD EPYC, Intel Xeon).", "optB88-vdW single points on 3 structures in the DFT code, with a search for lower electronic states, 2 runs (72 atoms): 1,232 to 1,768 s each on 16 vCPUs (AMD EPYC, Intel Xeon).", "RPBE single points on 3 structures in the DFT code, with a search for lower electronic states, 2 runs (72 atoms): 2,410 to 4,017 s each on 16 vCPUs (Intel Xeon).", "r²SCAN+rVV10 force constants by finite differences in the DFT code, 6 runs (72 atoms): 879 to 1,573 s each on 16 vCPUs (AMD EPYC, Intel Xeon).", "r²SCAN+rVV10 force constants by finite differences in the DFT code (8 atoms): 399 s on 8 vCPUs (Intel Xeon)."]}